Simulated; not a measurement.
{"formula": "Fe2CoPt", "space_group": "P4/mmm", "property": "optical response and colour of a metal", "method": {"name": "r²SCAN", "program": "dft", "known_error": "In our tests on 21 metals, its reflectance near 633 nm missed the measured one by 4 percentage points in the median, but by 19 to 28 in copper, TiN and AuAl₂, and in an earlier test by 38 in VN."}, "notes": ["The spectrum is that of independent particles, without local fields or spin–orbit coupling. The free electrons' damping isn't calculated, but taken as 0.1 eV. The transitions between bands are smeared by 0.1 eV, and their lifetimes, which would smooth peaks and dips, are left out.", "A reflectance is a flat surface's at normal incidence, and the colour is that of its mirror reflection in daylight. They and ε are means over polarisations. The film is free-standing and has that mean ε, and the sunlight is AM1.5G. The sphere is far smaller than the wavelength, and a value for a range is a mean over photon energy.", "These are the figures of the magnetic order that is given, and can change much with that order. The plasma energy and colour can be far off if the moments are false.", "The lowest plasmon is taken as the first energy at which ε₁ rises through zero with an ε₂ under 2, or under 5 if that zero is sharp. The strongest peak of energy loss can lie far higher. Over 8 eV ε₁ often grazes zero, so the plasmon can be many eV wide, and another zero could have counted. Its energy hasn't been tested against measurement.", "The remaining notes are on the crystal's structure and ground state.", "r²SCAN puts the magnetic metals Cr, Fe and Co too low in energy beside many of their compounds, so one that has been made can seem unstable, most of all where that element is among its competing phases.", "r²SCAN can give a metal moments that are too large, or that the real one lacks, and can choose the wrong order."], "structure": {"cell": {"a": 2.803, "c": 6.461}, "sites": [["Fe", "2g", 0, 0, 0.226], ["Co", "1c", 0.5, 0.5, 0], ["Pt", "1d", 0.5, 0.5, 0.5]], "relaxed_in": "r²SCAN", "starting_structure": "a calculated one from the Alexandria database"}, "values": {"unscreened_plasma_energy_of_free_electrons_eV": 4.06, "least_unscreened_plasma_energy_over_polarisations_eV": 2.23, "polarisation_of_plasmon_and_onset": "across c", "lowest_plasmon_eV": 20.98, "interband_onset_eV": null, "reflectance_percent": {"450 nm": 61, "550 nm": 62, "633 nm": 65, "650 nm": 65}, "permittivity_at_633_nm": {"ε1": -4.7, "ε2": 34}, "interband_ε2": {"0.5 eV": 47, "0.75 eV": 66, "1 eV": 62, "1.25 eV": 44, "1.5 eV": 38, "2 eV": 33, "3 eV": 17, "5 eV": 6.1}, "plasmonic_quality_−ε1/ε2_at_633_nm": 0.14, "colour_CIELAB": {"L*": 84, "a*": 1, "b*": 2, "C*": 2}, "sunlight_absorbed_by_an_opaque_piece_percent": 35, "daylight_through_a_10_nm_film_percent": 14, "width_of_hyperbolic_range_eV": 0.05, "absorption_of_a_small_sphere_in_water_um2_per_um3": {"400 to 700 nm": 11, "700 to 1350 nm": 3.2}, "mean_interband_ε2_from_800_to_2500_nm": 53}, "ground_state": {"method": "r²SCAN", "program": "dft", "energy_above_hull_meV_per_atom": 62, "magnetic_order": "antiferromagnetic"}, "notes_on_the_results": {"notes": ["The free electrons' plasma energy is 4.06 eV (4.7 across c and 2.2 along c). The plasmon is given for light polarised across c, where the crystal conducts best. That polarisation's ε₁ first rises through zero at 0.69 eV, but with an ε₂ of 40 that is too damped to count as a plasmon. The lowest zero that is sharp, or has little loss, is the plasmon at 20.98 eV.", "Up to 8 eV, the mean ε₂ of the transitions between bands has a local peak of 66 at 0.8 eV. For light polarised across c, the ε₂ of the transitions between bands is already over 1 at 0.3 eV, the lowest energy that is looked at, so no onset is given. A clear window, in which it stays under 1 just above the plasmon, is looked for only where the plasmon lies under 5 eV.", "At 633 nm, depending on the polarisation, it reflects 64% across c and 67% along c, a contrast of 2 points by the unrounded values.", "The absorption of a small sphere of it in water has no strong, clear peak between 0.5 and 5 eV, but rises to 88 μm² per μm³ by 5 eV. The sphere's plasmon needs ε₁ near −3.5 and a small ε₂.", "From 0.41 eV to 0.46 eV the crystal is hyperbolic: ε₁ is negative for one polarisation and positive for another, and in both larger in size than ε₂. The loss matters least at 0.45 eV, where ε is −57 + 54i across c and 81 + 78i along c. Its lower end is set by the positive ε₁, and just beyond it ε is 75 + 76i along c. Its upper end is set by the negative ε₁, and just beyond it ε is −49 + 51i across c."]}, "run_times": {"this_property": ["r²SCAN single point with independent-particle optics (8 atoms, 2,166 k-points, 1,083-point k-mesh for the optics, 142 bands, k·p interpolation between the k-points, spin-polarised): 99 s on 16 vCPUs (AMD EPYC)."]}}